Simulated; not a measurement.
{"molecule": "TaCl5(AsH3)", "what": "The cross section and rate for the ionisation of (arsine)pentachlorotantalum by electrons, with its polarisability, in the gas", "formula": "H3AsCl5Ta", "ligands": {"AsH3": "arsine"}, "about": "Each species is calculated as one molecule in vacuum, in its lowest form found. Molecules are chosen to fill series, and some have never been made.", "series": ["The ions of MCl5(AsH3), in the gas", "The ions of TaCl5L (L neutral), in the gas"], "method": {"structure": "The lowest form found of the neutral, a singlet, from starts that the learned potential OrbMol-v2 proposed. It was relaxed in ωB97X-D3(BJ), in PySCF.", "cross_section": "The binary-encounter-Bethe (BEB) model of Kim and Rudd (Phys. Rev. A 50, 3954), a formula with no fitted constant, on the binding and kinetic energies of Hartree–Fock orbitals from PySCF 2.15.1. Those are in def2-TZVP. The level with the largest share (94%) of the orbital that ωB97X-D3(BJ)'s ion lacks is moved to ωB97M-V's vertical ionisation energy, as is any that lies above that, and the others keep Hartree–Fock's energies, which are often too deep. The rates depend strongly on those levels, so they're rougher than the peak. It's the total over all the ions that a collision gives, but leaves out excitation followed by autoionisation. Orbitals of like energies are listed together. Atoms beyond Ne have that basis uncontracted, and SBKJC core potentials, after Huo and Kim (Chem. Phys. Lett. 319, 576). Ionisation from those cores is left out.", "on_G₀W₀'s_levels": "The same sum, on ωB97X-D3(BJ)'s orbitals in that basis, with their binding energies from PySCF's G₀W₀ (density-fitted, by analytic continuation), and with no level moved. Each estimates a band of the photoelectron spectrum, without spin–orbit coupling, though beyond about 20 eV a real band often breaks up into satellites. Levels that DFT puts deeper than 40 eV only keep DFT's energies, and are marked so. A level's make-up is Löwdin's, in the free atoms' orbitals.", "dipole_and_polarisability": "ωB97M-V without its VV10 term, in PySCF, with all electrons in x2c-TZVPPall and diffuse functions. The polarisability is the electronic part alone, from the dipole in small static fields."}, "checks_against_measurements": ["On 1 measured peak cross section of a transition metal's compound, BEB on Hartree–Fock's levels is off by 0.30 Å² (2.0%), but that is too few to judge. BEB on G₀W₀'s levels is off by 9.7%.", "The rates, and the cross sections away from the peak, aren't checked.", "On 23 measured first photoelectron bands of transition metals' compounds (mostly closed shells), G₀W₀ is off by a mean of 0.25 eV (2.6%) and at most 0.7 eV, which passes the limit of 5% that was set beforehand. Their deeper levels aren't checked.", "On 16 measured polarisabilities (of hydrides, halides, three metallocenes and OsO4), ωB97M-V is off by a mean of 0.31 Å³ (3.6%), which passes the limit of 6% that was set beforehand, as do its trends. It had no case like this one, so this counts as unchecked."], "vertical_ionisation_energy_eV": {"ωB97M-V": 10.42, "PBE0-D3(BJ)": 10.13, "r²SCAN-D4": 9.86, "B2GP-PLYP-D3(BJ)": 10.31, "CCSD(T)": 10.45}, "Hartree–Fock_orbitals_[binding_eV,kinetic_eV,electrons]": [[11.3, 21.9, 2, "moved to the ionisation energy"], [11.7, 26.1, 2], [12.5, 24.6, 10], [14.1, 24.1, 4], [14.4, 20.9, 6], [14.9, 20.4, 2], [15.5, 26.5, 4], [15.7, 15.7, 4], [16.3, 21.1, 2], [24.8, 10.2, 2], [29.5, 15.9, 8], [30.4, 13.9, 2], [53.6, 46.7, 6], [92.7, 36.3, 2]], "BEB_cross_section_Å²": {"12 eV": 0.262, "15 eV": 2.35, "20 eV": 8.28, "30 eV": 16.0, "50 eV": 22.1, "70 eV": 23.2, "100 eV": 22.3, "200 eV": 17.3, "500 eV": 9.92, "1000 eV": 5.95}, "its_peak": {"eV": 70, "Å²": 23.2}, "BEB_rate_coefficient_for_Maxwellian_electrons_m³_per_s": {"kT = 2 eV": {"value": 3.4e-16, "with_the_methods'_highest_and_lowest_ionisation_energies": [3.4e-16, 3.9e-16]}, "kT = 3 eV": {"value": 3.6e-15, "with_the_methods'_highest_and_lowest_ionisation_energies": [3.6e-15, 3.8e-15]}, "kT = 5 eV": {"value": 2.8e-14, "with_the_methods'_highest_and_lowest_ionisation_energies": [2.7e-14, 2.9e-14]}, "kT = 10 eV": {"value": 1.6e-13, "with_the_methods'_highest_and_lowest_ionisation_energies": [1.6e-13, 1.6e-13]}}, "on_G₀W₀'s_levels": {"G₀W₀_levels_[binding_eV,kinetic_eV,electrons,make-up]": [[10.6, 22.3, 2, "56% Cl 3p, 28% As 4p"], [10.8, 26.4, 2, "100% Cl 3p"], [11.5, 24.8, 10, "98% Cl 3p"], [12.8, 24.2, 4, "93% Cl 3p"], [13.2, 21.4, 6, "68% Cl 3p"], [13.6, 20.8, 2, "74% Cl 3p, 25% Ta 5d"], [14.0, 27.0, 4, "64% Cl 3p, 26% Ta 5d"], [14.7, 15.7, 4, "39% As 4p, 38% H 1s"], [14.8, 20.9, 2, "66% Cl 3p"], [22.2, 10.3, 2, "61% As 4s, 32% H 1s"], [24.6, 16.0, 8, "91% Cl 3s"], [25.4, 14.0, 2, "79% Cl 3s"], [48.2, 46.6, 6, "98% Ta 5p", "DFT's"], [82.8, 36.7, 2, "98% Ta 5s", "DFT's"]], "BEB_cross_section_Å²": {"12 eV": 0.62, "15 eV": 4.14, "20 eV": 11.2, "30 eV": 20.0, "50 eV": 26.3, "70 eV": 27.1, "100 eV": 25.7, "200 eV": 19.6, "500 eV": 11.1, "1000 eV": 6.65}, "its_peak": {"eV": 66, "Å²": 27.1}, "BEB_rate_coefficient_for_Maxwellian_electrons_m³_per_s": {"kT = 2 eV": 5.7e-16, "kT = 3 eV": 5.4e-15, "kT = 5 eV": 3.8e-14, "kT = 10 eV": 2e-13}, "agreement": "Its first level, at 10.62 eV, is 2% above ωB97M-V's vertical ionisation energy without its spin–orbit shift. Its peak is 17% above that on Hartree–Fock's levels, and its rate at kT = 3 eV is 50% above theirs."}, "in_ωB97M-V": {"dipole_moment_D": 3.54, "mean_polarisability_Å³": 22.5}, "atoms_in_ωB97X-D3(BJ)_Å": "Ta 0.000 0.000 0.000; Cl 1.412 -1.724 0.431; Cl -1.748 -1.203 -0.971; Cl 0.732 0.548 -2.139; Cl 1.279 1.754 0.822; Cl -1.181 -0.006 2.004; As -1.787 1.997 -0.570; H -3.139 1.887 0.066; H -1.455 3.421 -0.239; H -2.182 2.145 -2.008", "run_times": ["ωB97X-D3(BJ) relaxations of a neutral species, with its vibrations, and its single points in four functionals and with spin–orbit coupling, and its ions at that structure, its Hartree–Fock orbitals and its dipole in small fields, in PySCF (10 atoms): 2,556 s on 8 vCPUs (Intel Xeon).", "ωB97X-D3(BJ) single points of a neutral and its cation, with the neutral's Hartree–Fock orbitals and G0W0 levels, in PySCF (10 atoms): 266 s on 8 vCPUs (AMD EPYC)."]}